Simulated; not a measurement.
{"material": "amorphous Si₆₇La₂₀Zr₁₃ oxynitride with 35% N", "nominal_atomic_percent": {"La": 7.64, "N": 21.63, "O": 40.16, "Si": 25.6, "Zr": 4.97}, "how_its_cells_were_made": "The learned potential PET-MAD-S 1.6 cooled 6 melts of about 100 atoms (starting temperature 3400 to 4300 K) at 76 to 95 K/ps, with its pressure corrected to DFT's, to 45% of their starting temperature, and then to 300 K in a few ps. VASP, in r²SCAN+rVV10 without spin, then relaxed each glass's atoms and volume at 0 K. Springs kept the hot anions from pairing. So fast a quench leaves more disorder than a real glass has, and the composition may really crystallise or unmix.", "cell": "Number 5 of 6. One cell's values scatter about the glass's.", "atoms_in_the_cell": {"La": 8, "N": 22, "O": 41, "Si": 26, "Zr": 5}, "structure": {"method": "A learned potential's quench, last relaxed in r²SCAN+rVV10 by our DFT code.", "cubic_cell_side_angstrom": 11.065, "positions_angstrom": {"La": [[2.33, 1.05, 9.08], [1.83, 7.21, 6.21], [9.93, 0.46, 2.5], [1.83, 7.9, 10.39], [5.12, 10.17, 5.89], [4.17, 5.55, 3.34], [8.38, 7.18, 1.73], [1.19, 3.7, 1.08]], "N": [[7.51, 3.26, 1.81], [10.75, 2.6, 6.5], [0.68, 3.29, 3.94], [6.25, 1.98, 8.55], [6.75, 3.77, 4.37], [0.44, 9.46, 0.67], [5.82, 4.16, 6.97], [5.55, 1.57, 2.96], [3.94, 4.47, 9.14], [10.11, 0.51, 10.87], [9.86, 9.12, 9.3], [8.31, 2.66, 10.29], [8.64, 5.37, 0.19], [6.2, 9.4, 1.43], [5.51, 1.82, 0.27], [8.32, 6.38, 8.49], [8.29, 5.45, 5.88], [6.5, 4.61, 9.62], [8.88, 5.23, 3.15], [11.06, 2.65, 9.31], [7.01, 7.45, 10.5], [6.71, 9.27, 4.44]], "O": [[4.15, 8.18, 9.77], [6.05, 9.06, 7.98], [3.62, 3.52, 1.92], [3.26, 7.98, 1.46], [2.27, 6.53, 8.36], [3.8, 2.18, 7.11], [5.88, 1.61, 5.77], [10.51, 10.97, 7.41], [4.85, 5.67, 0.79], [7.66, 0.6, 1.51], [5.9, 7.29, 2.58], [3.03, 10.8, 0.79], [1.45, 5.48, 2.61], [2.87, 2.49, 10.93], [5.27, 6.6, 7.99], [8.91, 7.58, 4.25], [4.29, 3.39, 4.68], [8.79, 9.51, 0.68], [1.16, 0.99, 1.83], [2.26, 4.94, 5.11], [5.61, 6.12, 5.08], [9.22, 10.05, 4.0], [10.83, 0.91, 4.8], [1.7, 5.26, 10.44], [10.03, 2.95, 0.86], [4.37, 9.44, 3.44], [3.75, 8.61, 7.03], [9.1, 2.58, 3.96], [0.15, 8.45, 6.95], [1.37, 9.82, 8.9], [4.42, 0.22, 9.25], [1.75, 0.92, 6.56], [8.38, 3.68, 7.85], [2.82, 7.52, 4.06], [1.68, 3.95, 7.89], [10.9, 5.91, 4.83], [8.39, 8.93, 6.51], [1.81, 9.73, 2.89], [10.5, 5.04, 7.61], [6.91, 10.8, 10.2], [2.98, 1.33, 3.91]], "Si": [[7.63, 5.94, 10.01], [0.99, 4.95, 4.06], [5.74, 0.89, 9.84], [8.09, 3.78, 3.34], [10.16, 9.95, 10.78], [9.26, 6.02, 4.59], [0.07, 3.55, 7.91], [6.57, 4.97, 5.6], [5.31, 5.04, 8.37], [7.37, 3.2, 9.02], [5.62, 2.5, 4.35], [8.57, 3.73, 0.55], [4.74, 8.12, 8.23], [8.34, 9.03, 4.87], [2.36, 5.03, 8.96], [8.88, 5.19, 7.45], [6.56, 1.83, 1.63], [2.99, 8.63, 2.93], [9.92, 2.03, 10.35], [1.56, 10.5, 1.43], [10.52, 2.57, 4.79], [7.33, 10.31, 0.63], [11.03, 9.55, 8.1], [5.38, 2.48, 7.14], [0.15, 0.92, 6.41], [5.9, 8.9, 3.03]], "Zr": [[8.02, 8.41, 8.43], [3.59, 1.44, 1.93], [4.53, 3.83, 11.05], [2.54, 2.59, 5.33], [5.23, 7.64, 0.45]]}}, "density": {"method": "The volume that VASP's r²SCAN+rVV10 gave after the learned potential's quench.", "known_error": "It was 4% from the measured density (root mean square) in 45 oxide glasses and dense films.", "g_per_cm3": 4.0}, "thermal_conductivity": {"method": "Calculated by the harmonic theory of Allen and Feldman, in r²SCAN+rVV10 without spin, by our plane-wave PAW DFT code. That relaxed the cell's atoms again at its volume, to 0.003 eV/Å, and found its force constants by perturbation theory, at 500 eV and Γ. They were interpolated to 4×4×4 wavevectors, with the long-ranged forces of the Born charges. A mode's diffusivity sums its couplings to the others by the heat flux, and we gave that sum's delta function a Gaussian's standard deviation of 1.4 meV, which is four spacings of the lower half of the modes. The modes have Bose–Einstein statistics, and the structure is frozen at every temperature. Anharmonicity, the long free paths of sound waves, any electrons' heat and a film's interfaces are left out.", "known_error": "It usually reads low, and it failed its check on films. For about 55 bulk oxide glasses at room temperature, it gave a median 0.8 of the measured value, and 0.65 to 1.1 for eight in ten. About a quarter of those were measured as diffusivities, which we multiplied by our own heat capacities. For 19 oxide and nitride films the median was 0.8 too, but that range was 0.5 to 1.6, and it predicted the changes between one laboratory's films no better than assuming none. In–Zn and In–Ga–Zn oxides read 0.45 to 0.75, and no oxide of Hf or Zr could be checked. Other temperatures are nearly unchecked, and the cold values can be much lower still, as Si₃N₄'s was at 100 K.", "at_300_k_w_per_m_k": 0.736, "along_x_y_and_z_at_300_k_w_per_m_k": [0.736, 0.642, 0.831], "by_temperature_w_per_m_k": {"100 K": 0.342, "150 K": 0.489, "200 K": 0.598, "250 K": 0.677, "300 K": 0.736, "400 K": 0.815, "500 K": 0.863, "600 K": 0.894}}, "dielectric_response": {"method": "Perturbation theory in r²SCAN+rVV10 by our DFT code, on a shifted 2×2×2 mesh, with the ions' part from the harmonic modes at Γ. One soft mode can dominate that part in a cell.", "known_error": "These weren't themselves checked against measurements. In 356 oxide cells both constants were a median 2% above those of a method in VASP, whose static constant erred by about 25% against measured oxides. That one was 1.6 to 1.8 times too high for five of nine films with much La or Zr, and only 0.4 to 0.6 of the four highest measured constants, those of Nb₂O₅, SrTa₂O₆, LaLuO₃ and a bismuth borate.", "electronic_dielectric_constant": 3.6, "static_dielectric_constant": 12.0, "mean_born_charges_e": {"La": 4.09, "N": -2.41, "O": -2.11, "Si": 3.22, "Zr": 4.58}}, "run_times": ["r²SCAN+rVV10 relaxation, perturbation theory with a field and Allen–Feldman sums in our DFT code (102 atoms): 586 s on 16 vCPUs (AMD EPYC)."]}